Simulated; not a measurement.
{"formula": "HgCdTeSe", "space_group": "R3m", "property": "effective masses", "method": {"name": "HSE06 with spin–orbit coupling and without phonons, as the bare bands' conductivity masses, averaged over each edge's carriers at 300 K", "program": "dft"}, "caution": "Some of these results are doubtful; see the notes after them.", "structure": {"cell": {"a": 4.474, "c": 21.857}, "sites": [["Hg", "3a", 0, 0, 0], ["Cd", "3a", 0, 0, 0.4892], ["Te", "3a", 0, 0, 0.6189], ["Se", "3a", 0, 0, 0.1219]], "relaxed_in": "r²SCAN+rVV10", "starting_structure": "a calculated one from the Alexandria database"}, "values": {"electron_mass_mₑ": 0.043, "electron_mass_in_the_lightest_direction_mₑ": 0.036, "electron_mass_in_the_heaviest_direction_mₑ": 0.068, "electron_density_of_states_mass_mₑ": 0.036, "effective_density_of_conduction_states_at_300_K_per_cm3": 1.7e+17, "hole_mass_mₑ": 0.16, "hole_mass_in_the_lightest_direction_mₑ": 0.11, "hole_mass_in_the_heaviest_direction_mₑ": 1.5, "hole_density_of_states_mass_mₑ": 0.25, "effective_density_of_valence_states_at_300_K_per_cm3": 3.2e+18}, "ground_state": {"method": "r²SCAN+rVV10", "program": "dft", "energy_above_hull_meV_per_atom": 41, "magnetic_order": "none"}, "notes_on_the_results": {"notes": ["Electrons at 300 K, from the DFT code's levels in HSE06, with spin–orbit coupling. The sums are on a k-mesh of 777,600 points, which is filled where there are carriers. HSE06's levels were found at 91 distinct points, and give a gap of 0.11 eV. The electrons lie in one valley at Γ.", "Over all their valleys, the conductivity mass is 0.036 mₑ in the ab plane and 0.068 along c, with a harmonic mean of 0.043. The density-of-states mass is 0.036 mₑ, and so the complexity factor is 0.8, which is that mass over the conductivity mass's harmonic mean in all three directions, both unrounded, to the power 3/2. Among the calculated states within 0.1 eV of the edge, the next band lies at least 1.54 eV higher at the same wavevector.", "By our limits, HSE06 was made self-consistent on a thinned k-mesh here. In our tests such a mesh left light masses up to 7% off where the direct gap was under 0.8 eV.", "The least direct gap is only 0.11 eV. Light masses often go nearly as that gap, and then share HSE06's error in it. Their mean at 300 K can be well above the mass at the edge itself.", "Holes at 300 K, from the DFT code's levels in HSE06, with spin–orbit coupling. The sums are on a k-mesh of 279,936 points, which is filled where there are carriers. HSE06's levels were found at 505 distinct points, and give a gap of 0.11 eV. The holes lie in one valley at Γ.", "Over all their valleys, the conductivity mass is 0.11 mₑ in the ab plane and 1.52 along c, with a harmonic mean of 0.16. The density-of-states mass is 0.25 mₑ, and so the complexity factor is 1.9, which is that mass over the conductivity mass's harmonic mean in all three directions, both unrounded, to the power 3/2. Among the calculated states within 0.1 eV of the edge, the next band lies at least 0.26 eV lower at the same wavevector.", "These values aren't quite converged: between two k-meshes the masses differ by up to 6%, and the complexity factors by up to 0%.", "The remaining notes are on the crystal's structure and ground state.", "The ground state's bands, in r²SCAN+rVV10, touch or overlap only slightly, and that functional can close a real gap."], "on_the_method": {"known_error": "We have no test on so narrow a gap, and in our tests on 15 crystals without moments and with gaps over 1 eV, HSE06's electron masses were typically 10% from the measured ones, while holes' are less sure."}}, "run_times": {"this_property": ["HSE06 single point (4 atoms, 108 k-points): 21 s on 16 vCPUs (AMD EPYC).", "HSE06 single point with band energies (4 atoms, 108 k-points, bands at 3 k-points): 21 s on 16 vCPUs (AMD EPYC).", "r²SCAN single point with band energies, 2 runs (4 atoms, 49 k-points, bands at 56 k-points): 5 to 6 s each on 4 vCPUs (AMD EPYC).", "HSE06+SOC single point with band energies, 41 runs (4 atoms, 64 k-points): from 88 s (bands at 5 k-points) to 8.6 min (bands at 23 k-points) on 16 vCPUs, summing to 3.7 h.", "Together these used 60 vCPU-hours."]}}